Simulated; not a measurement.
{"film": "amorphous In–Ga oxide (In:Ga = 1:5)", "defect": "one H in an oxygen vacancy", "method": "Plane-wave PAW DFT in VASP 6.6.1, with the potentials In_d, Ga_d_GW, Zn, O and H, at 450 eV, in a periodic amorphous cell of about 72 metal atoms, made self-consistent at the one k-point (¼, ¼, ¼). Each run begins with a rough one in PBEsol, which in a charged cell gives a BRMIX warning, as it starts from neutral atoms. Every run is a single point at a structure that r²SCAN relaxed in our DFT code, in a cell that a learned potential had quenched. A defect's structure is a minimum from a search about one site. It needn't be the lowest there, nor its charge the stable one. The cell has one defect for about 100 O, and a uniform background cancels any charge. Its O are matched to the perfect film's by the least movement, which also names any vacant site, and a distance from the defect is from the nearest of that site and its H. r²SCAN and LAK are meta-GGAs, and HSE06 is a screened hybrid. A hyperfine coupling, as ESR or ENDOR sees it, is between the cell's one unpaired electron and a nucleus, with the atoms at rest, scalar relativity and no spin–orbit coupling. It has an isotropic (Fermi contact) part and a dipolar one, and its principal values include both. The core's polarisation is included for O, and left out for the metals. The nuclear g-factors are 5.586 for ¹H, −0.758 for ¹⁷O, 1.231 for ¹¹⁵In, 1.344 for ⁶⁹Ga and 0.350 for ⁶⁷Zn, from PySCF's table. An atom's spin is that within its own sphere, so the atoms' spins add up to less than one, and H's small sphere holds only about 37% of a neutral H atom's. The spread is the share of the atoms over which the spin lies, by the participation ratio of their spins' sizes. The pattern's standard deviation is that in field of all the ESR lines together, resolved splittings included, from the couplings of all the cell's In, Ga and H, taken as those isotopes, over all directions, at a g of 2 and in a much greater field. It isn't one line's width, and where one nucleus gives most of it, ESR may see separate lines. In, Ga and Zn count as bonded to O within 2.65, 2.35 and 2.5 Å, and to H within 2.45, 2.2 and 2.25, and H to O within 1.3.", "film's_making": "The film is modelled by 8 cubic, periodic and stoichiometric cells of 180 atoms, with no surface and no hydrogen of their own. A learned potential cooled each from a melt, at 10 K/ps from 1,900 to 700 K, at no pressure. r²SCAN relaxed the cells to zero pressure, though a cube keeps a shear stress of about 1 GPa, and aged them: it put a vacancy (neutral, and +2) or a proton at each O, or a hydride beside each metal atom, relaxed, undid that and relaxed again, and kept any form that was over 0.04 eV lower with no O–O or metal–metal bond. A wider search can still find lower ones. A sputtered or ALD film isn't made so, and its structure may differ.", "known_errors": "Such a form is almost never the stable one, and many sites have none. Of about 2,100, 99% lay over the mean of the two neighbouring charges in HSE06, and a neutral H atom by 1.7 to 3.2 eV. In eight small radicals in r²SCAN, each element's largest principal values were on average within 3% of those of PySCF with all electrons. In another, whose spin lies in a p orbital of O, r²SCAN's isotropic part there was 50% too large, and HSE06's 4%. At a Zn with spin in its d shell, the core's term that is left out can exceed the isotropic coupling. In six defects' cells in r²SCAN, four k-points moved the largest isotropic coupling by at most 3%, though in three the gap closed, so a larger cell, which wasn't tried, might not hold the electron so. LAK's and HSE06's values are at r²SCAN's structure, and would differ at their own. No second code has repeated a film.", "lab_check": "Against the largest principal values at ten nuclei, of interstitial Zn in ZnSe, H in CaF₂, muonium in MgO and the radicals ZnH, GaO and InO, HSE06's median miss was 5%, with eight within 30%, which passes our bars of 15% and three quarters. r²SCAN's was 5%, and LAK's 6%. But the only Ga and In among them, in GaO and InO, were 46 and 68% too small in HSE06, 30 and 44% in r²SCAN, and 10 and 12% in LAK. We found no measured coupling of a vacancy, or in a film.", "series": "Hyperfine couplings: single H atoms in oxygen vacancies in amorphous In–Ga oxide (In:Ga = 1:5)", "cell": {"name": "cell 7, site 85", "atoms_with_no_defect": "In12 Ga60 O108", "side_Å": 12.94, "film's_density_g/cm³": 5.5}, "charge": "0", "hydrogen_is": "H on metal", "metals_about_the_vacant_site_in_the_perfect_film": "InGa2", "atoms_within_4_Å_of_the_defect_or_described_below,_by_their_numbers_in_this_cell,_xyz_in_Å": "the vacant site: -0.20 0.38 0.96; H 179: 0.00 0.00 0.00; Ga 56: 1.47 0.44 -0.32; Ga 65: -2.07 0.81 1.30; In 2: 0.48 1.70 2.42; O 140: 2.16 1.02 1.33; O 141: -0.92 -2.46 -0.42; O 162: -1.74 2.00 -0.65; O 143: 1.35 1.91 -1.53; O 160: -1.77 -1.90 1.85; O 112: 2.54 -0.82 -1.15; Ga 38: -0.14 -2.70 1.29; O 127: -1.92 2.58 2.09; O 103: -3.11 -0.10 0.03; O 75: 1.66 -2.31 1.24; O 166: 0.54 3.43 1.20; Ga 49: -0.40 2.46 -1.94; Ga 55: -0.13 -2.55 -2.06; O 115: -0.52 0.92 4.21; Ga 13: -2.70 -1.97 0.03; O 129: 0.46 -1.19 -3.18; O 152: -3.28 0.21 2.69; Ga 28: -3.27 1.15 -1.38; O 156: -0.86 1.47 -3.39; Ga 53: 2.80 -2.65 -0.33; O 157: 0.26 -2.58 3.52; O 89: 1.42 -3.37 -1.55; Ga 40: -2.38 0.53 4.28; Ga 26: 2.39 -0.93 -3.06; Ga 51: -2.61 3.46 3.60", "electrons": "one more than O²⁻, OH⁻, H⁻ and H₂ need", "spin's_spread": {"r²SCAN": 0.04, "LAK": 0.04, "HSE06": 0.037}, "atom_with_the_most_spin_in_its_sphere": {"r²SCAN": "Ga 65", "LAK": "Ga 65", "HSE06": "Ga 65"}, "nuclei,_which_are_any_H_and_the_atoms_with_the_most_spin_or_contact_density": [{"nucleus": "¹H of atom 179", "neighbours_(and_how_many_O_each_metal_has)": "Ga at 1.57 Å (3 O); nearest O at 2.66 and 2.73 Å", "spin_in_s,_p_and_d": {"r²SCAN": "0.018 0.002 0.000", "LAK": "0.016 0.002 0.000", "HSE06": "0.016 0.002 0.000"}, "isotropic_coupling_MHz": {"r²SCAN": 69.7, "LAK": 64.3, "HSE06": 61.4}, "principal_values_MHz": {"r²SCAN": [63.8, 65.2, 80.3], "LAK": [58.2, 59.6, 75.0], "HSE06": [55.0, 56.7, 72.5]}}, {"nucleus": "⁶⁹Ga of atom 65", "neighbours": "O at 1.88, 1.94, 1.95 and 2.31 Å; nearest metal In at 2.93 Å", "from_the_defect_Å": 1.95, "in_the_perfect_film": "O at 1.87, 1.88, 1.95, 1.99 and 2.12 Å; nearest metal Ga at 2.87 Å", "moved_from_there_Å": 0.24, "spin_in_s,_p_and_d": {"r²SCAN": "0.116 0.088 0.008", "LAK": "0.118 0.089 0.007", "HSE06": "0.117 0.087 0.010"}, "isotropic_coupling_MHz": {"r²SCAN": 2288, "LAK": 2347, "HSE06": 2272}, "principal_values_MHz": {"r²SCAN": [2231, 2233, 2401], "LAK": [2285, 2287, 2470], "HSE06": [2214, 2215, 2386]}}, {"nucleus": "¹¹⁵In of atom 2", "neighbours": "O at 2.11, 2.12, 2.15, 2.20 and 2.58 Å; nearest metal Ga at 2.93 Å", "from_the_defect_Å": 2.09, "in_the_perfect_film": "O at 2.12, 2.12, 2.14, 2.16, 2.18 and 2.57 Å; nearest metal Ga at 2.98 Å", "moved_from_there_Å": 0.13, "spin_in_s,_p_and_d": {"r²SCAN": "0.053 0.040 0.010", "LAK": "0.054 0.044 0.009", "HSE06": "0.061 0.041 0.011"}, "isotropic_coupling_MHz": {"r²SCAN": 1642, "LAK": 1522, "HSE06": 1709}, "principal_values_MHz": {"r²SCAN": [1590, 1597, 1737], "LAK": [1468, 1474, 1624], "HSE06": [1654, 1661, 1812]}}, {"nucleus": "¹⁷O of atom 127", "neighbours_(and_how_many_O_each_metal_has)": "Ga at 1.88 Å (4 O), Ga at 1.95 Å (4 O), In at 2.29 Å (7 O), In at 2.58 Å (5 O)", "from_the_defect_Å": 3.02, "in_the_perfect_film": "Ga at 1.89 Å (4 O), Ga at 1.95 Å (5 O), In at 2.31 Å (6 O), In at 2.57 Å (6 O)", "moved_from_there_Å": 0.14, "spin_in_s,_p_and_d": {"r²SCAN": "0.012 0.086 0.000", "LAK": "0.012 0.086 0.000", "HSE06": "0.013 0.084 0.000"}, "isotropic_coupling_MHz": {"r²SCAN": -111, "LAK": -111, "HSE06": -113}, "principal_values_MHz": {"r²SCAN": [-94, -94, -145], "LAK": [-95, -95, -143], "HSE06": [-96, -96, -148]}}, {"nucleus": "¹⁷O of atom 115", "neighbours_(and_how_many_O_each_metal_has)": "Ga at 1.89 Å (4 O), In at 2.20 Å (5 O), In at 2.27 Å (6 O), In at 2.34 Å (6 O)", "from_the_defect_Å": 3.32, "in_the_perfect_film": "Ga at 1.89 Å (4 O), In at 2.18 Å (6 O), In at 2.29 Å (6 O), In at 2.33 Å (6 O)", "moved_from_there_Å": 0.06, "spin_in_s,_p_and_d": {"r²SCAN": "0.006 0.045 0.000", "LAK": "0.006 0.048 0.000", "HSE06": "0.007 0.043 0.000"}, "isotropic_coupling_MHz": {"r²SCAN": -58.4, "LAK": -58.3, "HSE06": -60.3}, "principal_values_MHz": {"r²SCAN": [-49.5, -49.6, -76.2], "LAK": [-49.5, -49.6, -75.7], "HSE06": [-51.2, -51.5, -78.1]}}, {"nucleus": "⁶⁹Ga of atom 56", "neighbours": "O at 1.85, 1.88 and 1.91 Å; H at 1.57 Å; nearest metal In at 3.18 Å", "from_the_defect_Å": 1.56, "in_the_perfect_film": "O at 1.85, 1.85, 1.90 and 1.94 Å; nearest metal In at 2.98 Å", "moved_from_there_Å": 0.2, "spin_in_s,_p_and_d": {"r²SCAN": "0.012 0.020 0.002", "LAK": "0.013 0.021 0.002", "HSE06": "0.012 0.020 0.002"}, "isotropic_coupling_MHz": {"r²SCAN": 230, "LAK": 245, "HSE06": 221}, "principal_values_MHz": {"r²SCAN": [216, 216, 258], "LAK": [231, 231, 274], "HSE06": [208, 208, 248]}}, {"nucleus": "⁶⁹Ga of atom 51", "neighbours": "O at 1.82, 1.88, 1.88 and 1.88 Å; nearest metal Ga at 3.02 Å", "from_the_defect_Å": 4.72, "in_the_perfect_film": "O at 1.83, 1.88, 1.88 and 1.89 Å; nearest metal Ga at 2.99 Å", "moved_from_there_Å": 0.1, "spin_in_s,_p_and_d": {"r²SCAN": "0.006 0.006 0.002", "LAK": "0.006 0.006 0.002", "HSE06": "0.006 0.006 0.002"}, "isotropic_coupling_MHz": {"r²SCAN": 122, "LAK": 110, "HSE06": 110}, "principal_values_MHz": {"r²SCAN": [117, 118, 131], "LAK": [105, 106, 120], "HSE06": [105, 105, 119]}}], "ESR_pattern's_standard_deviation_mT": {"whole": {"r²SCAN": 192.1, "LAK": 182.7, "HSE06": 197.9}, "without_the_nucleus_that_adds_most": {"r²SCAN": 92.2, "LAK": 94.5, "HSE06": 91.4}}, "run_times": ["r²SCAN single point with spin, and hyperfine couplings, in VASP (180 atoms): 1,423 s on 16 vCPUs (AMD EPYC).", "LAK single point with spin, and hyperfine couplings, in VASP (180 atoms): 2,744 s on 16 vCPUs (AMD EPYC).", "HSE06 single point with spin, and hyperfine couplings, in VASP (180 atoms): 5,167 s on 32 vCPUs (AMD EPYC)."]}